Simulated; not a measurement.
{"material": "amorphous Si₁₉Sn₁₄Te₆₇", "family": "selector and phase-change alloys", "design": {"base": "Te", "second": "Si", "second_percent": 19, "third": "Sn", "third_percent": 14, "fourth": null, "fourth_percent": 0}, "nominal_atomic_percent": {"Si": 19.0, "Sn": 14.0, "Te": 67.0}, "method": "One cell of this glass, which learned potentials quenched from the melt and DFT then relaxed. One cell's values scatter about the glass's. The melts were cooled under a load, which was chosen to bring six trial glasses near their measured densities. So fast a quench leaves more disorder than a real glass has, and the composition may really crystallise or unmix. VASP then calculated the cells in r²SCAN+rVV10 at one k-point, without spin. A cell counts as relaxed if no force is over 0.15 eV/Å. A learned potential proposes how the ions follow a strain or a field, and directions in which it slides are pinned. That can leave one cell's modulus a fifth too high. The moduli are Voigt's averages, an upper bound. Neighbours are counted within 0.4 Å of the sum of their covalent radii but not across four-membered rings, and their means are over the atoms. The mean bond length averages each kind of bond's median. The formation energy is from the elements' crystals and molecules, whose runs had their own cutoff and k-meshes, with no correction. The electrons' responses are plain r²SCAN's. The spectrum is of independent electrons on a finer mesh, with the empty bands raised by HSE06's shift. Tauc's line is fitted where α is 100,000 to 400,000 per cm. The index is at 1550 nm, from that spectrum alone. The index leaves out the defects' absorption, below the Tauc gap or under 0.25 eV in r²SCAN. A nearly gapless cell's index can be a fifth from the others'.", "check_against_measurements": {"summary": "Against measurements on chalcogenide films and glasses, this method's mean error, and its root-mean-square error in a change, were: density 3% low and 4% (32 cases, and 1 with no value); Young's modulus 14% low and 20% (32 cases); index 7% high and 11% (18 cases); dielectric constant κ 4% high and 24% (8 cases, and 2 with no value); Tauc gap 22% low and 29% (27 cases). Over amorphous materials of all sorts, they were 1% high and 2% for 50 bond lengths, and 1% high and 13% for 53 coordination numbers. Between like materials the Tauc gap did no better than predicting no change. There were too few cases to judge dielectric constant κ. No formation energy or thermal conductivity was compared.", "properties": {"density": {"bar": "met", "least_change_taken_as_resolved": "10%"}, "Young's modulus": {"bar": "missed, with an error in a change of 20%, against a bar of 13% and 44% for predicting no change", "least_change_taken_as_resolved": "22%"}, "refractive index": {"bar": "missed, with an error in a change of 11%, against a bar of 3.5% and 22% for predicting no change", "least_change_taken_as_resolved": "13%"}, "mean bond length": {"bar": "missed, with an error in a change of 2.7% among films, against a bar of 2% and 22% for predicting no change", "least_change_taken_as_resolved": "4%"}, "mean coordination number": {"bar": "missed, with an error in a change of 13% (15% among films), against a bar of 10% and 69% for predicting no change", "least_change_taken_as_resolved": "17%"}}, "failed": {"Tauc gap, between like materials": "an error in a change of 29%, against a bar of 9% and 24% for predicting no change"}}, "atoms_in_the_cell": {"Si": 19, "Sn": 14, "Te": 67}, "density_g_per_cm3": 5.181, "youngs_modulus_gpa": 21.555, "mean_coordination": 2.68, "mean_bond_length_angstrom": 2.72, "formation_energy_ev_per_atom": -0.026, "bulk_modulus_gpa": 18.376, "shear_modulus_gpa": 8.262, "failures": [], "structure_from_the_learned_potential": {"cubic_cell_side_angstrom": 15.046, "positions_angstrom": {"Si": [[10.484, 4.223, 7.734], [3.839, 4.221, 7.243], [13.102, 2.512, 12.956], [11.557, 10.392, 12.982], [9.062, 0.835, 7.193], [10.481, 1.472, 5.433], [13.695, 5.496, 6.835], [0.03, 5.614, 11.429], [6.94, 10.395, 3.923], [9.267, 8.195, 14.095], [0.429, 6.664, 7.869], [9.416, 7.117, 1.192], [2.396, 5.567, 8.62], [7.756, 14.27, 4.059], [12.416, 14.019, 7.747], [2.962, 12.181, 10.832], [0.164, 14.068, 2.366], [4.313, 0.972, 3.081], [0.62, 8.793, 2.617]], "Sn": [[12.358, 6.344, 3.526], [3.545, 11.914, 2.664], [4.243, 9.426, 8.12], [12.347, 10.809, 1.4], [5.039, 1.671, 13.899], [9.272, 1.697, 13.351], [12.353, 14.392, 14.031], [14.476, 12.99, 11.813], [7.898, 6.182, 10.861], [6.931, 4.838, 14.541], [11.398, 9.986, 9.017], [1.505, 1.486, 6.519], [0.138, 4.602, 0.026], [7.136, 10.801, 11.428]], "Te": [[6.731, 13.123, 9.674], [6.95, 7.842, 13.126], [5.953, 14.259, 2.227], [3.878, 1.947, 8.221], [0.22, 1.452, 2.882], [6.861, 15.009, 6.296], [12.869, 4.98, 12.579], [10.204, 3.976, 5.242], [4.344, 10.49, 12.096], [3.03, 4.095, 4.796], [4.202, 4.797, 13.589], [2.306, 14.267, 12.07], [10.17, 8.75, 2.981], [14.336, 4.5, 4.64], [12.845, 3.762, 8.485], [14.157, 14.985, 9.441], [3.012, 4.525, 1.227], [1.303, 6.623, 13.319], [13.879, 10.584, 13.968], [6.26, 10.245, 1.438], [9.512, 0.828, 3.202], [7.235, 2.225, 0.585], [0.993, 8.838, 6.669], [9.891, 6.584, 8.382], [3.617, 7.249, 10.045], [4.626, 7.993, 1.473], [5.149, 7.544, 5.982], [5.086, 11.161, 5.335], [2.18, 9.735, 0.884], [7.807, 13.772, 12.711], [10.063, 14.082, 8.621], [8.699, 2.784, 8.782], [8.836, 10.686, 7.748], [5.436, 4.535, 10.806], [11.034, 8.011, 12.292], [9.569, 10.68, 14.574], [3.237, 14.727, 4.932], [8.891, 12.029, 3.728], [0.856, 10.984, 10.257], [14.345, 7.533, 9.943], [13.945, 7.471, 1.374], [10.842, 5.077, 1.383], [12.741, 13.682, 2.022], [7.892, 8.175, 4.74], [11.399, 12.091, 11.164], [9.326, 4.795, 13.027], [12.797, 0.487, 5.736], [2.128, 7.779, 4.365], [7.086, 8.995, 9.06], [5.466, 3.007, 3.966], [1.351, 3.822, 10.167], [14.144, 10.43, 3.771], [0.933, 12.529, 4.333], [11.756, 1.136, 11.354], [2.712, 1.534, 1.025], [11.887, 2.046, 0.069], [0.47, 2.082, 13.315], [6.158, 5.228, 7.145], [4.137, 13.083, 8.747], [1.852, 13.603, 0.573], [7.126, 6.234, 1.965], [9.549, 14.074, 14.938], [6.379, 1.948, 11.402], [1.038, 13.873, 7.763], [12.872, 11.646, 7.134], [11.942, 7.353, 6.423], [5.021, 13.853, 13.395]]}}, "structure_relaxed_by_dft": {"cubic_cell_side_angstrom": 15.102, "positions_angstrom": {"Si": [[10.514, 4.311, 7.761], [3.918, 4.265, 7.237], [13.119, 2.444, 12.905], [11.661, 10.414, 13.066], [9.057, 0.855, 7.208], [10.485, 1.496, 5.46], [13.82, 5.44, 6.689], [15.069, 5.618, 11.327], [6.869, 10.485, 3.973], [9.32, 8.315, 14.286], [0.468, 6.628, 7.777], [9.498, 7.207, 1.315], [2.406, 5.562, 8.577], [7.734, 14.386, 4.108], [12.455, 14.096, 7.769], [3.065, 12.136, 10.782], [0.119, 14.029, 2.313], [4.266, 1.001, 3.047], [0.599, 8.855, 2.661]], "Sn": [[12.694, 6.218, 3.432], [3.57, 11.964, 2.498], [4.144, 9.36, 8.121], [12.459, 10.689, 1.489], [4.945, 1.72, 13.867], [9.328, 1.644, 13.516], [12.471, 14.398, 14.286], [14.663, 12.913, 11.83], [8.039, 6.463, 10.983], [7.009, 4.795, 14.703], [11.37, 10.123, 9.086], [1.543, 1.636, 6.749], [0.036, 4.55, 14.907], [7.106, 10.63, 11.721]], "Te": [[6.827, 13.009, 9.85], [6.969, 7.988, 13.448], [5.926, 14.29, 2.285], [3.992, 2.021, 8.311], [0.239, 1.4, 2.756], [6.811, 0.103, 6.318], [12.831, 4.871, 12.314], [10.138, 3.978, 5.281], [4.27, 10.48, 12.237], [3.12, 4.117, 4.804], [4.364, 4.918, 13.61], [2.519, 14.322, 11.947], [10.221, 8.823, 3.122], [14.363, 4.234, 4.529], [12.908, 3.765, 8.382], [14.085, 15.076, 9.557], [2.781, 4.437, 1.109], [1.164, 6.671, 13.244], [13.984, 10.612, 14.029], [6.343, 10.315, 1.465], [9.543, 0.828, 3.221], [7.168, 2.143, 0.587], [1.107, 8.84, 6.668], [9.809, 6.594, 8.455], [3.581, 7.24, 10.055], [4.641, 8.118, 1.493], [5.149, 7.561, 5.971], [4.811, 11.115, 5.183], [2.212, 9.653, 0.874], [7.942, 13.921, 12.96], [10.064, 14.104, 8.581], [8.779, 2.786, 8.827], [8.599, 11.13, 8.202], [5.618, 4.648, 10.883], [10.954, 8.076, 12.331], [9.758, 10.775, 14.748], [3.182, 14.947, 5.004], [8.839, 12.13, 3.894], [0.945, 10.967, 10.172], [14.303, 7.501, 9.78], [14.014, 7.538, 1.316], [10.984, 5.167, 1.401], [12.725, 13.589, 2.128], [7.892, 8.324, 4.884], [11.633, 12.113, 11.222], [9.305, 4.799, 13.078], [12.807, 0.509, 5.759], [1.99, 7.61, 4.348], [6.999, 9.03, 9.237], [5.479, 3.094, 3.746], [1.364, 3.824, 10.12], [14.285, 10.534, 3.891], [1.089, 12.668, 4.339], [11.658, 0.995, 11.446], [2.566, 1.487, 0.959], [12.054, 2.075, 0.076], [0.466, 2.058, 13.16], [6.213, 5.323, 7.232], [4.313, 13.068, 8.735], [1.57, 13.564, 0.354], [7.206, 6.262, 2.034], [9.662, 14.169, 0.11], [6.619, 2.112, 11.554], [1.154, 14.138, 8.013], [12.904, 11.71, 7.182], [12.155, 7.282, 5.996], [5.025, 13.907, 13.439]]}}, "run_times": ["melt and quench on a learned NEP in LAMMPS, and an anneal on PET-MAD-S 1.6, 6 runs (100 atoms): 699 to 841 s each on 4 vCPUs (AMD EPYC, Intel Xeon).", "r²SCAN+rVV10 relaxation in VASP, 6 runs (100 atoms): 453 to 3,234 s each on 16 vCPUs (AMD EPYC, Intel Xeon).", "r²SCAN response to a field in VASP (100 atoms): 1,601 s on 16 vCPUs (Intel Xeon).", "r²SCAN+rVV10 force constants in VASP (100 atoms): 615 s on 16 vCPUs (Intel Xeon).", "r²SCAN+rVV10 elastic constants in VASP, 6 runs (100 atoms): 805 to 1,788 s each on 16 vCPUs (AMD EPYC, Intel Xeon).", "HSE06 levels in VASP, 4 runs (100 atoms): 137 to 218 s each on 16 vCPUs (AMD EPYC, Intel Xeon).", "r²SCAN optical spectrum in VASP, 4 runs (100 atoms): 437 to 734 s each on 16 vCPUs (AMD EPYC, Intel Xeon).", "r²SCAN response to a field in VASP, with no result, 3 runs: 53 to 92 s each on 16 vCPUs (AMD EPYC, Intel Xeon)."]}